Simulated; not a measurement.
{"formula": "Ag4OF3", "space_group": "C2/m", "property": "band gap", "method": {"name": "HSE06, without phonons or spin–orbit coupling", "program": "dft", "known_error": "In our tests HSE06 left no gap in two magnets that are measured to have one of about 1 eV or more."}, "notes": ["The calculation keeps the crystal's symmetry, so it could miss a gap that needs orbitals or charges to order, or atoms to pair.", "The remaining notes are on the crystal's structure and ground state.", "Without a U, r²SCAN can turn an insulating oxide or halide with moments into a metal.", "r²SCAN can give a metal moments that are too large, or that the real one lacks, and can choose the wrong order."], "caution": "The crystal's structure or ground state is in some doubt; see the notes after the results.", "values": {"band_gap_eV": 0.0, "sizes_of_the_largest_moments_within_atomic_spheres_μB": {"Ag": 0.46, "O": 0.43}}, "structure": {"cell": {"a": 11.085, "b": 4.766, "c": 9.848, "beta": 120.79}, "sites": [["Ag", "2a", 0, 0, 0], ["Ag", "2c", 0, 0, 0.5], ["Ag", "4i", 0.2295, 0, 0.3926], ["Ag", "4i", 0.2444, 0, 0.8961], ["Ag", "4i", 0.4959, 0, 0.2476], ["O", "4i", 0.0101, 0, 0.7899], ["F", "2b", 0, 0.5, 0], ["F", "2d", 0, 0.5, 0.5], ["F", "4i", 0.246, 0, 0.1582], ["F", "4i", 0.2461, 0, 0.6495]], "relaxed_in": "r²SCAN", "starting_structure": "a calculated one from the Alexandria database"}, "ground_state": {"method": "r²SCAN", "program": "dft", "energy_above_hull_meV_per_atom": 73, "band_gap_eV": 0.0, "magnetic_order": "antiferromagnetic"}, "notes_on_the_results": {"notes": ["The remaining notes are on the crystal's structure and ground state.", "The crystal's relaxation began in space group I4/mmm with 8 atoms in the primitive cell, and didn't keep that symmetry.", "Against the structure on which the magnetic orders were first compared, the lowest one's relaxation strains the crystal by up to 4.7% and shifts atoms by up to 0.35 Å."]}, "run_times": {"this_property": ["HSE06 single point with band energies, 2 runs (32 atoms, 36 k-points, bands at 7 k-points, spin-polarised): 2.7 min each on 32 vCPUs.", "PBEsol+U single point, 2 runs (32 atoms, 9 k-points, spin-polarised): 14 to 20 s each on 4 vCPUs (AMD EPYC).", "PBEsol+U search for the lowest filling of the orbitals (32 atoms, 9 k-points, spin-polarised, light settings): 4.1 min on 4 vCPUs (AMD EPYC).", "Together these used 3.2 vCPU-hours."]}}